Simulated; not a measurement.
{"formula": "Mn2Mo3O8", "space_group": "P6_3mc", "property": "relaxed structure and ground state", "method": {"name": "PBE+D3", "program": "dft", "in_general": "The crystal is relaxed with density functional theory in a plane-wave PAW code, using PBE+D3, with spin. That is PBE, a GGA functional, with the D3(BJ) correction for dispersion forces. DFT starts from a learned potential's guess (PET-MAD or PET-OMat) where that lies near the starting structure, and from the starting structure too where the guess goes far. A few collinear magnetic orders are tried wherever a moment survives, and the relaxation keeps the starting symmetry unless such an order lowers it. All this is at 0 K, for perfectly ordered crystals, without zero-point energy, spin–orbit coupling or a Hubbard U."}, "caution": "Some of these results are doubtful; see the notes after them.", "values": {"volume_Å3_per_atom": 11.32, "density_g_per_cm3": 5.93, "formation_energy_eV_per_atom": -1.828, "band_gap_eV": 0.58, "least_direct_gap_eV": 0.74, "magnetic_order": "ferrimagnetic", "net_spin_moment_μB_per_formula_unit": 0.0, "largest_atomic_spin_moment_μB": 3.87}, "structure": {"cell": {"a": 5.791, "c": 10.136}, "sites": [["Mn", "2b", "1/3", "2/3", 0], ["Mn", "2b", "1/3", "2/3", 0.4333], ["Mo", "6c", 0.1456, 0.8544, 0.7009], ["O", "2a", 0, 0, 0.0612], ["O", "2b", "1/3", "2/3", 0.8034], ["O", "6c", 0.1642, 0.8358, 0.3188], ["O", "6c", 0.4889, 0.5111, 0.5885]], "relaxed_in": "PBE+D3", "starting_structure": "a measured one from the Crystallography Open Database", "before_relaxation": {"space_group": "P6_3mc", "cell": {"a": 5.8, "c": 10.242}, "sites": [["Mn", "2b", "1/3", "2/3", 0], ["Mn", "2b", "1/3", "2/3", 0.4382], ["Mo", "6c", 0.1459, 0.8541, 0.702], ["O", "2a", 0, 0, 0.0642], ["O", "2b", "1/3", "2/3", 0.8036], ["O", "6c", 0.1646, 0.8354, 0.3166], ["O", "6c", 0.4874, 0.5126, 0.5918]]}}, "measured": ["Measured at an unlisted temperature: a = 5.800 Å and c = 10.242 Å (Abe et al., Journal of Solid State Chemistry, 2009; COD 1563739). The relaxed volume is 1.3% smaller. In the measured cell, the relaxed fractional coordinates put every atom within 0.04 Å of its measured place."], "notes_on_the_results": {"notes": ["Relaxed Mn₂Mo₃O₈: space group P6_3mc, 26 atoms in the primitive cell, 11.32 Å³ per atom, 5.93 g/cm³", "Neighbours: Mn1 has 4 O (1 at 1.99 and 3 at 2.00 Å) [MnO₄ tetrahedron, angles 101 to 117°]. Mn2 has 6 O (3 at 2.06 and 3 at 2.21 Å) [MnO₆ octahedron, angles 75 to 96°]. Mo has 6 O at 1.97 to 2.15 Å and 2 Mo at 2.53 Å [MoO₆ octahedron, angles 78 to 101°]. O1 has 3 Mo at 2.03 Å. O2 has 1 Mn at 1.99 Å and 3 Mo at 2.15 Å. O3 has 2 Mo at 1.97 Å and 1 Mn at 2.06 Å. O4 has 2 Mn at 2.00 and 2.21 Å and 2 Mo at 2.08 Å. The shortest Mn–Mo distance is 3.30 Å and Mn–Mn 3.41 Å.", "DFT ends in this structure both from the starting structure and from a learned potential's guess.", "Formation energy: −1.828 eV per atom, from antiferromagnetic γ-Mn (space group I4/mmm, not its usual form), bcc Mo (space group Im-3m) and O₂ molecules.", "D3's coefficients for Mn aren't steady in this crystal. As its lengths go from 85% to 102%, their change moves D3's energy by 67 meV per atom, by the program s-dftd3. In our tests of HSE06+D3, crystals in which it moved by over 8 meV per atom typically came out 2% larger in volume than in r²SCAN+rVV10, and others 3% smaller. So this cell and its energy may be false.", "Magnetism: ferrimagnetic, with no net moment. Spins are opposed in all of the Mn1–Mn2 pairs at 3.41 Å and in all at 4.39 Å. The moments within atomic spheres, whose radii are about 0.4 of each atom's shortest bond and so grow with it, are Mn1 3.76, Mn2 −3.87, O2 0.04 μB.", "This is the lowest state found from ten collinear starts. On the structure relaxed from parallel spins, rougher runs with fewer k-points give the states these energies in meV per Mn, by the share of pairs that are opposed: this order (all of Mn1–Mn2 at 3.42 Å, all at 4.38 Å and none of Mn1–Mn1 at 6.07 Å), −41; all of Mn1–Mn2 at 3.42 Å, none at 4.38 Å and all of Mn1–Mn1 at 6.07 Å, −38; 2/3 of Mn1–Mn2 at 3.42 Å, none at 4.38 Å and 2/3 of Mn1–Mn1 at 6.07 Å, −34; parallel, 0. With each relaxed and with the full k-points, this state lies 43 meV per Mn below parallel spins. The list leaves out further states, from −33 up.", "Band gap (PBE+D3): 0.58 eV, from the top of the valence bands at M in the spin of the negative moments to the bottom of the conduction bands at M in the other. The least direct gap within one spin is 0.74 eV, at M."], "on_the_method": {"caveats": ["D3's coefficients for Mn aren't steady in this crystal. As its lengths go from 85% to 102%, their change moves D3's energy by 67 meV per atom, by the program s-dftd3. In our tests of HSE06+D3, crystals in which it moved by over 8 meV per atom typically came out 2% larger in volume than in r²SCAN+rVV10, and others 3% smaller. So this cell and its energy may be false.", "D3's coefficients change steeply with this crystal's size, which may have given it a false cell, energy, modulus or magnetic order."]}}, "run_times": {"this_calculation": ["PBE+D3 single point, 14 runs (26 atoms, spin-polarised): from 20 s (48 k-points) to 69 s (196 k-points) on 4 vCPUs (AMD EPYC), summing to 8.7 min.", "PBE+D3 single point, 5 runs (spin-polarised): from 14 s (26 atoms, 196 k-points) to 45 s (52 atoms, 54 k-points, light settings) on 16 vCPUs (AMD EPYC), summing to 2.7 min.", "PBE+D3 relaxation, 5 runs (26 atoms, spin-polarised): from 8 s (75 k-points, 2 steps) to 76 s (144 k-points, 11 steps) on 16 vCPUs (AMD EPYC), summing to 2.7 min.", "PBE+D3 single point with band energies, 3 runs (26 atoms, 196 k-points, spin-polarised): from 20 s (bands at 17 k-points) to 31 s (bands at 61 k-points) on 16 vCPUs (AMD EPYC), summing to 73 s.", "s-dftd3, D3 dispersion energies at several volumes (26 atoms): 1 s on 4 vCPUs (AMD EPYC).", "Together these used 2.3 vCPU-hours."]}}